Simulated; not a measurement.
{"formula": "Sr3ZnO", "space_group": "Pm-3m", "property": "optical response and colour of a metal", "method": {"name": "r²SCAN+rVV10", "program": "dft", "known_error": "In our tests on 21 metals, its reflectance near 633 nm missed the measured one by 4 percentage points in the median, but by 19 to 28 in copper, TiN and AuAl₂, and in an earlier test by 38 in VN."}, "notes": ["The spectrum is that of independent particles, without local fields or spin–orbit coupling. The free electrons' damping isn't calculated, but taken as 0.1 eV. The transitions between bands are smeared by 0.1 eV, and their lifetimes, which would smooth peaks and dips, are left out.", "A reflectance is a flat surface's at normal incidence, and the colour is that of its mirror reflection in daylight. They and ε are means over polarisations. The film is free-standing and has that mean ε, and the sunlight is AM1.5G. The sphere is far smaller than the wavelength, and a value for a range is a mean over photon energy.", "These are the figures of the magnetic order that is given, and can change much with that order. The plasma energy and colour can be far off if the moments are false. Its magnetic order, with its orbitals, has less symmetry than the structure, and so adds to any difference between polarisations. Domains, or warmth, would average that part out.", "The lowest plasmon is taken as the first energy at which ε₁ rises through zero with an ε₂ under 2, or under 5 if that zero is sharp. The strongest peak of energy loss can lie far higher."], "caution": "The crystal's structure or ground state is in some doubt; see the notes after the results.", "values": {"unscreened_plasma_energy_of_free_electrons_eV": 2.9, "lowest_plasmon_eV": 7.56, "interband_onset_eV": null, "reflectance_percent": {"450 nm": 33, "550 nm": 34, "633 nm": 33, "650 nm": 33}, "permittivity_at_633_nm": {"ε1": 1.2, "ε2": 7.1}, "interband_ε2": {"0.5 eV": 40, "0.75 eV": 18, "1 eV": 10, "1.25 eV": 5.3, "1.5 eV": 4.9, "2 eV": 7.1, "3 eV": 5.0, "5 eV": 3.3}, "colour_CIELAB": {"L*": 65, "a*": 0, "b*": 2, "C*": 2}, "sunlight_absorbed_by_an_opaque_piece_percent": 55, "daylight_through_a_10_nm_film_percent": 52, "width_of_hyperbolic_range_eV": null, "absorption_of_a_small_sphere_in_water_um2_per_um3": {"400 to 700 nm": 30, "700 to 1350 nm": 18}, "mean_interband_ε2_from_800_to_2500_nm": 13}, "structure": {"cell": {"a": 5.134}, "sites": [["Sr", "3c", 0, 0.5, 0.5], ["Zn", "1a", 0, 0, 0], ["O", "1b", 0.5, 0.5, 0.5]], "relaxed_in": "r²SCAN+rVV10", "starting_structure": "a calculated one from the Alexandria database"}, "ground_state": {"method": "r²SCAN+rVV10", "program": "dft", "energy_above_hull_meV_per_atom": 70, "magnetic_order": "antiferromagnetic"}, "notes_on_the_results": {"notes": ["The mean ε₁ first rises through zero at 1.57 eV, but with an ε₂ of 5.4 that is too damped to count as a plasmon. The lowest zero that is sharp, or has little loss, is the plasmon at 7.56 eV.", "Up to 8 eV, the mean ε₂ of the transitions between bands has a local peak of 7.2 at 2.0 eV. It is already over 1 at 0.3 eV, the lowest energy that is looked at, so no onset is given. A clear window, in which it stays under 1 just above the plasmon, is looked for only where the plasmon lies under 5 eV.", "Between 0.5 and 5 eV, a small sphere of it in water absorbs with its most prominent peak at 1.40 eV, where its cross-section for each volume is 28 μm² per μm³ and ε is −2.6 + 4.8i for the polarisation that absorbs most. By 5 eV that cross-section has risen further, to 68. The sphere's plasmon needs ε₁ near −3.5 and a small ε₂.", "From 2.68 eV to 2.92 eV, ε₁ is negative for one polarisation and positive for another, and that is the widest of several such stretches. But to count as hyperbolic it has to be larger in size than ε₂ in both, and no such range is 0.05 eV wide. Within that stretch it comes nearest at 2.76 eV, where ε is −0.24 + 5.9i along c and 0.31 + 5.6i along a.", "The order of its spins splits polarisations that the structure makes alike, so its contrast between polarisations and any hyperbolic range may owe something to that order, and aren't given as values.", "The remaining notes are on the crystal's structure and ground state.", "Only some starts reach its moments, and DFT often gives such a metal moments that the real one lacks, so this one's may not be real."]}, "run_times": {"this_property": ["r²SCAN+rVV10 single point with independent-particle optics (10 atoms, 432 k-points, 105 empty bands, spin-polarised): 26 min on 16 vCPUs (AMD EPYC)."]}}